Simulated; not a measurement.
{"formula": "Na2Zn3(SeO3)4·2H2O", "space_group": "C2/c", "property": "one free layer's structure and bands, and the energy to peel it off the crystal", "method": {"name": "r²SCAN+rVV10, with HSE06 for the gap that is marked so", "program": "dft", "known_error": "In our tests its exfoliation energies lay within the wide scatter of measurements for three crystals and 35% under the one measurement for a fourth, the gaps of 11 monolayers were on average a fifth narrower than tunnelling spectra give on a substrate (which itself narrows them), and the ionisation energies of three dichalcogenides were within 0.15 eV of the usual values on a substrate, so that with the narrow gaps their affinities came out 0.4 to 0.6 eV too large, while wide-gap BN's ionisation energy was 1.5 eV too small. Those tests were all without HSE06."}, "notes": ["The layers touch through hydrogen atoms and may be held by hydrogen bonds, which hold none of the crystals in our tests.", "The layer's values leave out spin–orbit coupling.", "The shortest contact between the crystal's layers is H–O.", "The layer was relaxed with about 14 Å of vacuum between its images, keeping its symmetry, and wasn't tested for distortions or unstable vibrations. Its cell is converged to about 0.3% by its stress, with any steps made between relaxations in fixed cells.", "The space group and the ground state are the bulk crystal's, as are the sizes of the errors in the later notes, though their warnings about the method hold for the layer too.", "The remaining notes are on the crystal's structure and ground state.", "The gap in r²SCAN+rVV10 is typically 20 to 30% too narrow, by our tests."], "caution": "Some of these results are doubtful; see the notes after them.", "structure": {"free_layer": {"layer_group_in_its_standard_setting": "p2/b11", "cell": {"a": 6.457, "b": 14.595, "gamma": 90.0}, "columns": ["element", "x", "y", "height_Å"], "atoms": [["Na", 0.1415, 0.4521, -1.327], ["Na", 0.8585, 0.9521, -1.327], ["Na", 0.1415, 0.0479, 1.327], ["Na", 0.8585, 0.5479, 1.327], ["Zn", 0.3315, 0.8702, -0.208], ["Zn", 0.6685, 0.3702, -0.208], ["Zn", 0.1904, 0.25, 0.0], ["Zn", 0.8096, 0.75, 0.0], ["Zn", 0.3315, 0.6298, 0.208], ["Zn", 0.6685, 0.1298, 0.208], ["H", 0.1316, 0.4644, -4.298], ["H", 0.8684, 0.9644, -4.298], ["H", 0.256, 0.5257, -3.335], ["H", 0.744, 0.0257, -3.335], ["H", 0.256, 0.9743, 3.335], ["H", 0.744, 0.4743, 3.335], ["H", 0.1316, 0.0356, 4.298], ["H", 0.8684, 0.5356, 4.298], ["Se", 0.1187, 0.729, -2.224], ["Se", 0.8813, 0.229, -2.224], ["Se", 0.3228, 0.0709, -1.719], ["Se", 0.6772, 0.5709, -1.719], ["Se", 0.3228, 0.4291, 1.719], ["Se", 0.6772, 0.9291, 1.719], ["Se", 0.1187, 0.771, 2.224], ["Se", 0.8813, 0.271, 2.224], ["O", 0.1153, 0.5091, -3.602], ["O", 0.8847, 0.0091, -3.602], ["O", 0.4387, 0.5327, -1.97], ["O", 0.5613, 0.0327, -1.97], ["O", 0.085, 0.296, -1.746], ["O", 0.915, 0.796, -1.746], ["O", 0.3336, 0.7846, -1.71], ["O", 0.6664, 0.2847, -1.71], ["O", 0.0901, 0.6489, -0.976], ["O", 0.9099, 0.1489, -0.976], ["O", 0.2044, 0.9831, -0.907], ["O", 0.7956, 0.4831, -0.907], ["O", 0.3744, 0.1405, -0.307], ["O", 0.6256, 0.6405, -0.307], ["O", 0.3744, 0.3595, 0.307], ["O", 0.6256, 0.8595, 0.307], ["O", 0.2044, 0.5169, 0.907], ["O", 0.7956, 0.0169, 0.907], ["O", 0.0901, 0.8511, 0.976], ["O", 0.9099, 0.3511, 0.976], ["O", 0.3336, 0.7154, 1.71], ["O", 0.6664, 0.2153, 1.71], ["O", 0.085, 0.204, 1.746], ["O", 0.915, 0.704, 1.746], ["O", 0.4387, 0.9673, 1.97], ["O", 0.5613, 0.4673, 1.97], ["O", 0.1153, 0.9909, 3.602], ["O", 0.8847, 0.4909, 3.602]], "relaxed_in": "r²SCAN+rVV10"}, "bulk_crystal": {"cell": {"a": 14.534, "b": 6.475, "c": 14.815, "beta": 102.2}, "sites": [["Na", "8f", 0.1165, 0.1516, 0.4764], ["Zn", "4e", 0, 0.1553, 0.25], ["Zn", "8f", 0.0126, 0.342, 0.8806], ["H", "8f", 0.2015, 0.5007, 0.8827], ["H", "8f", 0.2307, 0.2715, 0.3824], ["Se", "8f", 0.1108, 0.3158, 0.0993], ["Se", "8f", 0.1561, 0.1363, 0.7604], ["O", "8f", 0.0085, 0.3436, 0.1438], ["O", "8f", 0.0581, 0.0913, 0.6746], ["O", "8f", 0.0689, 0.1976, -0.0029], ["O", "8f", 0.1141, 0.4329, 0.5735], ["O", "8f", 0.1195, 0.3419, 0.8151], ["O", "8f", 0.1384, 0.074, 0.3228], ["O", "8f", 0.2565, 0.1029, 0.5812]], "relaxed_in": "r²SCAN+rVV10", "starting_structure": "a calculated one from the Materials Project"}}, "values": {"exfoliation_energy_meV_per_Å2": null, "exfoliation_energy_without_relaxing_the_layer_meV_per_Å2": 41.0, "layer_band_gap_eV": null, "layer_spacing_in_the_crystal_Å": 7.1, "shortest_contact_between_layers_Å": 1.73}, "ground_state": {"method": "r²SCAN+rVV10", "program": "dft", "energy_above_hull_meV_per_atom": 7, "magnetic_order": "none"}, "notes_on_the_results": {"notes": ["As the free layer relaxes it breaks or forms bonds (O–Zn goes from 2.17 to 2.69 Å), so it's no longer the crystal's layer. So the relaxed layer's figures are unreliable, and none is given as a value. Its structure is given as its runs left it.", "The layer changes its shape when it's freed, with atoms moving by up to 1.6 Å.", "The crystal's layers may have a better stacking, from which peeling would take more, but the search for it didn't settle.", "Where the edges lie is less sure than the gap, since other valleys may come close.", "In HSE06, by the DFT code, at the same positions and without spin–orbit coupling, the layer's gap is 5.77 eV, direct or nearly so. The crystal's gap in HSE06 is 5.53 eV.", "The lowest empty level lies so near the vacuum's that it may be a diffuse state, which spreads out from the layer's faces. Its depth, and so the gap and the affinity, can depend much on the functional."]}, "run_times": {"this_property": ["r²SCAN+rVV10 single point, 12 runs (54 atoms): from 10 s to 27 s (both of those: 32 k-points) on 16 vCPUs, summing to 3.0 min.", "r²SCAN+rVV10 relaxation in a fixed cell, 5 runs (54 atoms, 8 k-points, cell with vacuum): from 47 s (9 steps) to 1.7 min (19 steps) on 16 vCPUs (AMD EPYC), summing to 5.7 min.", "r²SCAN+rVV10 single point with band energies, 2 runs (54 atoms, 8 k-points, cell with vacuum): 42 s (bands at 14 k-points) and 54 s (bands at 42 k-points) on 16 vCPUs (AMD EPYC).", "HSE06 single point with band energies (54 atoms, 4 k-points, bands at 1 k-point, cell with vacuum): 1.7 min on 32 vCPUs (Intel Xeon).", "HSE06 single point with band energies (54 atoms, 9 k-points, bands at 3 k-points): 89 s on 16 vCPUs (Intel Xeon).", "Together these used 4.0 vCPU-hours."]}}